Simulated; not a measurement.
{"formula": "SrCN2", "space_group": "Pnma", "property": "point defect", "of": {"defect": "interstitial Cu"}, "method": {"name": "HSE06 supercell at one k-point, with the atoms held where r²SCAN left them after a search in PBEsol, and corrected for its size", "program": "VASP 6.6.1, with our DFT code for the band gap and the permittivities, and pydefect 0.10.1 for the correction"}, "notes": ["Charges from +3 to −1 were calculated, in a supercell of 64 atoms whose images lie 9.6 Å apart. There, at one mean-value k-point, away from Γ, VASP relaxed 14 defect structures with PBEsol, and then, with r²SCAN, the best at each charge that the defect held. A relaxation stops, often at its first step in the second functional, once it is predicted to gain under 4 meV more in the first or 8 meV in the second, and that gain is counted. One that runs out of steps may have up to 50 meV left. The size correction (after Kumagai and Oba) uses a static permittivity of 6.3 to 8.7 by axis.", "VASP then ran HSE06 on five of the defect's structures and on the perfect cell, with the atoms held. Those are the states that were stable in r²SCAN or might become so, with any other spin that lay lowest in PBEsol but that neither of the two could hold, and the hybrid hasn't tested any other charge. The valence-band top is the perfect cell's highest level, moved by r²SCAN's step from its k-point to the true top, and the gap of 4.8 eV is HSE06's by our DFT code.", "Only its likeliest places were calculated, so a lower one may have been missed.", "The remaining notes are on the crystal's structure and ground state.", "The gap in r²SCAN is typically 20 to 30% too narrow, by our tests."], "caution": "Some of these results are doubtful; see the notes after them.", "values": {"stable_charges": null, "transition_levels": null}, "structure": {"cell": {"a": 12.448, "b": 3.966, "c": 5.401}, "sites": [["Sr", "4c", 0.1308, 0.25, 0.1131], ["C", "4c", 0.377, 0.25, 0.1143], ["N", "4c", 0.3274, 0.25, 0.9168], ["N", "4c", 0.4234, 0.25, 0.3151]], "relaxed_in": "r²SCAN", "starting_structure": "a calculated one from the Materials Project"}, "ground_state": {"method": "r²SCAN", "program": "our DFT code", "energy_above_hull_meV_per_atom": 0, "magnetic_order": "none"}, "notes_on_the_results": {"notes": ["Its levels in HSE06 aren't settled, since not every run finished soundly.", "Counting from the valence-band top, the study from r²SCAN's energies, in the same gap, has (+2/+1) at 0.18 eV; (+1/0) at 3.57 eV; (0/−1) at 3.80 eV.", "These further numbers aren't settled. By HSE06's own states, at +2, +1, 0 and −1, (+2/+1) lies 0.01 eV above the valence-band top, (+1/0) lies 1.04 eV below the conduction-band bottom and (0/−1) lies 1.00 eV below the conduction-band bottom."], "on_the_method": {"known_error": "This sort of defect wasn't checked systematically, but donors' levels deeper than 0.1 eV were 0.3 eV from measured ones on average, and anion vacancies' 0.5 eV."}}, "run_times": {"this_property": ["Our DFT code, r²SCAN single point (16 atoms, 40 k-points): 4 s on 4 vCPUs (Intel Xeon 6975P-C).", "Our DFT code, HSE06 single point with band energies (16 atoms, 30 k-points, bands at 4 k-points): 36 s on 16 vCPUs (AMD EPYC).", "Our DFT code, r²SCAN single point with band energies (16 atoms, 72 k-points, bands at 4 k-points): 8 s on 4 vCPUs (AMD EPYC 9R45).", "Our DFT code, r²SCAN DFPT Γ-point phonons, permittivity and Born charges with their ground state (16 atoms, 40 k-points, further k-points of its own for the field's response): 26 s on 16 vCPUs (AMD EPYC).", "pydefect, finite-size charge corrections, 20 runs: 2 to 3 s each on 4 vCPUs, summing to 47 s.", "Its runs, timed or not, include those on the perfect crystal, and the semilocal search for the defect's structures."]}}